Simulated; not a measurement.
{"title": "On LaCl₃(10-10), one La atom takes 3 tfac in exchange for the surface's halide", "sort": "ligand exchange", "process": "A model of a step in thermal atomic layer etching. Materials and reagents are varied systematically, so this pair needn't be a known or workable etch.", "surface": "LaCl₃(10-10). The reacting atom is one of the top La atoms, chosen for its low coordination. It starts with 8 Cl as neighbours, of which no Cl is terminal.", "notation": "Each energy is that of its equation's right side less the left, so it's negative where energy is released. What isn't in square brackets is a gas. tfac is trifluoroacetylacetonate.", "series": [{"series": "On LaCl₃(10-10), one La atom takes 3 of an anionic ligand in exchange for the surface's halide", "what_changes": "the ligand", "here": "tfac"}, {"series": "On LaCl₃(10-10), one La atom takes one tfac after another", "what_changes": "their number", "here": 3}, {"series": "On chlorides, heavier halides and chlorinated surfaces, a metal atom takes as many tfac as its valence", "what_changes": "the surface", "here": "LaCl₃(10-10)"}], "method": {"slab": "The slab was cut from the crystal, at r²SCAN+rVV10's lattice, as a stoichiometric and nonpolar one whose ending the learned potential PET-MAD chose. Both its sides were relaxed in r²SCAN+rVV10 before its lowest atoms were held. For this record DFT relaxed all but the 24 held atoms of the slab's 96 (La₂₄Cl₇₂), in a periodic cell of 14.92 by 15.09 Å at 60° (1.96 nm²) that is 32.5 Å high.", "dft": "Plane-wave PAW DFT in our DFT code, with a cutoff of 570 eV (around which the plane waves fade out), the Γ point alone, Gaussian smearing of 0.02 eV and a dipole correction. Each gas is one molecule in a box, at the same cutoff. Structures were converged on r²SCAN+rVV10's own forces, to 0.03 eV/Å unless a doubt says otherwise, by our optimiser, in which a learned potential only chooses the next point. Each energy is then a single point with a search for lower electronic states, magnetic ones included. The values in HSE06-D3(BJ), rev-vdW-DF2, RPBE and ωB97M-V are such single points on r²SCAN+rVV10's structures, and not those methods' own minima or saddles. RPBE has no dispersion term, so can put a state that dispersion binds, as it does a large adsorbed molecule, far too high.", "search": "Each changed surface was searched with the potential PET-MAD-S 1.6, learned from r²SCAN without spin, with D3(BJ) added, in 432 to 528 relaxations from random starts, short hot dynamics, ligands placed anew and hops of anions. Only forms in which every ligand is whole and bonded to the reacting atom, and no other metal atom has moved by over 1.6 Å, were counted. Those counts include a deeper search, from new starts and with more moves of anions, for the surface with 2 tfac on its La atom and 2 Cl fewer, the surface with 3 tfac on its La atom and 3 Cl fewer and the surface without its La atom and 3 Cl. The vacancy was also searched without the limit on moves, which gained 0.1 eV at most. Molecules' shapes and spins were searched with the learned potential OrbMol-v2. DFT relaxed the lowest one or few of each, and its own lowest is given. A lower form may exist.", "crystal": "The bulk crystal is LaCl₃ in the space group P6_3/m, relaxed in r²SCAN+rVV10, with a 4×4×5 mesh of k-points."}, "known_errors": ["This sort missed our check against the temperatures at which chlorosilanes and TiCl₄ begin to etch fluoride powders, which tests only an order. Over 17 cases, the energy of an atom's whole removal from one flat face in r²SCAN+rVV10 put 28 of 38 like pairs (74%) in the measured order, where the mark was 75% and chance gives 50%. Those cases rest on seven slabs, and no other ligand or sort of surface was tested.", "A search with twice the effort and another seed led DFT to a form of one of the changed surfaces over 0.1 eV lower in 11 of 46 repeated cases (by up to 1.33 eV). Those repeats were made without any deeper search. On halides, slabs with 1.5 to 2.1 times the atoms changed 12 cases' energies by 0.076 eV on average (2.1% of their mean size), and by at most 0.22. VASP, on the same structures and where it found the same total moments, changed 26 cases' energies by 0.035 eV on average (1.3% of their mean size), and by at most 0.18. A finer k-mesh changed 24 cases' energies by 0.007 eV on average (0.2% of their mean size), and by at most 0.08.", "With two or more ligands on the atom, one search alone can miss a far lower form. ", "Molecules and crystals passed our check of the changes between like cases, against measured or tabulated enthalpies, which include the vibrations that these energies lack. r²SCAN+rVV10's mean errors, with their shares of the enthalpies' mean size, were 0.17 eV (5%) for 19 sublimations of halides, 0.10 eV (9%) for 13 gaseous dimers and adducts, 0.31 eV (33%) for 9 gas reactions that each exchange two to four F for Cl (half of it from InF₃ alone) and 0.33 eV (35%) for 4 reactions that form gaseous acetylacetonates. In the first two groups its values mostly lie above the enthalpies. On r²SCAN+rVV10's structures the four shares were 4, 8, 50 and 52% in HSE06-D3(BJ); 11, 10, 39 and 46% in rev-vdW-DF2; 43, 42, 41 and 53% in RPBE; 4, 5, 35 and 24% in ωB97M-V.", "Energies are electronic ones, extrapolated to no smearing, with no zero-point, thermal or entropy terms and no spin–orbit coupling. They hold for this slab and coverage, and the slab's size wasn't varied for this case.", "These are differences between minima. No barrier was calculated, nor any decomposition of the ligands, and each gas is the one written molecule, though some would condense or form larger ones."], "values": [{"quantity": "energy to take up the last ligand from its acid", "definition": "[the surface with 2 tfac on its La atom and 2 Cl fewer] + Htfac → [the surface with 3 tfac on its La atom and 3 Cl fewer] + HCl", "eV": {"r²SCAN+rVV10": 0.19, "HSE06-D3(BJ)": 0.19, "rev-vdW-DF2": 0.2, "RPBE": 0.98, "ωB97M-V": 0.11}, "agreement": "The 4 methods with dispersion agree on the sign, and span 0.09 eV, or 47% of r²SCAN+rVV10's value. RPBE, without dispersion, has the same sign as r²SCAN+rVV10."}, {"quantity": "energy for the atom to leave with its ligands", "definition": "[the surface with 3 tfac on its La atom and 3 Cl fewer] → [the surface without its La atom and 3 Cl] + La(tfac)₃", "eV": {"r²SCAN+rVV10": 4.15, "HSE06-D3(BJ)": 4.13, "rev-vdW-DF2": 3.6, "RPBE": -0.39, "ωB97M-V": 4.63}, "agreement": "The 4 methods with dispersion agree on the sign, and span 1.03 eV, or 25% of r²SCAN+rVV10's value. RPBE, without dispersion, has the opposite sign to r²SCAN+rVV10."}, {"quantity": "energy for the atom to leave as its plain halide", "definition": "[the starting surface] → [the surface without its La atom and 3 Cl] + LaCl₃", "eV": {"r²SCAN+rVV10": 4.93, "HSE06-D3(BJ)": 5.1, "rev-vdW-DF2": 4.51, "RPBE": 2.21, "ωB97M-V": 5.44}, "agreement": "The 4 methods with dispersion agree on the sign, and span 0.93 eV, or 19% of r²SCAN+rVV10's value. RPBE, without dispersion, has the same sign as r²SCAN+rVV10."}, {"quantity": "energy of the whole removal from this site", "definition": "[the starting surface] + 3 Htfac → [the surface without its La atom and 3 Cl] + La(tfac)₃ + 3 HCl", "eV": {"r²SCAN+rVV10": 3.92, "HSE06-D3(BJ)": 4.11, "rev-vdW-DF2": 3.52, "RPBE": 1.68, "ωB97M-V": 4.07}, "agreement": "The 4 methods with dispersion agree on the sign, and span 0.59 eV, or 15% of r²SCAN+rVV10's value. RPBE, without dispersion, has the same sign as r²SCAN+rVV10."}, {"quantity": "energy of the whole removal from the bulk crystal", "definition": "[one La atom's share of the bulk crystal] + 3 Htfac → La(tfac)₃ + 3 HCl", "eV": {"r²SCAN+rVV10": 2.48, "HSE06-D3(BJ)": 2.66, "rev-vdW-DF2": 2.2, "RPBE": 0.97, "ωB97M-V": 2.43}, "agreement": "The 4 methods with dispersion agree on the sign, and span 0.46 eV, or 19% of r²SCAN+rVV10's value. RPBE, without dispersion, has the same sign as r²SCAN+rVV10."}], "notes": ["With 2 tfac, a ligand is mainly bonded to a neighbouring La atom."], "states": {"about": "All of these are r²SCAN+rVV10's, unless a key names another method. An atom's number is its place in the cell, and a bonded neighbour is any atom within about 1.3 times the sum of the covalent radii. A slab's gap and edges are those of the whole thin slab at its k-points, surface states and underside included, so they aren't the material's own. Where a molecule has no bound empty level, its LUMO is a state of its box. The dipole is the whole cell's, and is positive where its positive end is on top. Numbers differ from state to state. Positions are those of the reacting atom, its ligands and their bonded neighbours, or of the atoms around a vacancy, with the vacuum along +z.", "each": [{"state": "the starting surface", "formula": "La₂₄Cl₇₂", "bonded_neighbours_Å": {"La22": "8 Cl at 2.87 to 3.00"}, "bonds_that_tie_it_to_the_surface_Å": {"La22": [2.87, 2.87, 2.89, 2.93, 2.95, 2.95, 3.0, 3.0]}, "bader_charges_e": {"La22": 2.14}, "gap_eV": {"r²SCAN+rVV10": 4.34, "HSE06-D3(BJ)": 5.71}, "band_edges_from_the_vacuum_eV": {"r²SCAN+rVV10": {"highest_filled": -8.01, "lowest_empty": -3.68}, "HSE06-D3(BJ)": {"highest_filled": -8.57, "lowest_empty": -2.87}}, "dipole_e_Å": -0.01, "positions_Å": "La22 11.19 1.09 16.20; Cl56 10.42 -1.09 14.37; Cl57 13.23 -1.09 16.48; Cl65 12.98 1.09 13.88; Cl75 10.42 3.28 14.37; Cl76 13.23 3.28 16.48; Cl77 8.31 1.09 15.90; Cl85 10.32 -1.09 17.85; Cl89 10.31 3.28 17.85"}, {"state": "the surface with 2 tfac on its La atom and 2 Cl fewer", "formula": "La₂₄C₁₀H₈O₄Cl₇₀F₆", "other_starts_relaxed_by_dft_lie_higher_by_eV": [0.04, 0.07, 0.08], "bonded_neighbours_Å": {"La22": "O95 2.35, O104 2.67, O109 2.80, Cl77 2.92, Cl56 2.97, Cl57 2.98, Cl75 2.99, Cl65 2.99, Cl76 3.04"}, "bonds_that_tie_it_to_the_surface_Å": {"La22": [2.92, 2.97, 2.98, 2.99, 2.99, 3.04]}, "ligands'_bonds_to_metal_atoms_Å": ["tfac: O95–La22 2.35, O104–La20 2.69, O104–La22 2.67", "tfac: O109–La14 2.56, O109–La22 2.80, O118–La14 2.36"], "rise_from_its_starting_place_Å": 0.12, "bader_charges_e": {"La22": 2.21, "O95": -1.23, "O104": -1.27, "O109": -1.26, "O118": -1.23, "sum over the ligands": -1.5}, "gap_eV": {"r²SCAN+rVV10": 3.22, "HSE06-D3(BJ)": 4.1}, "dipole_e_Å": 0.85}, {"state": "the surface with 3 tfac on its La atom and 3 Cl fewer", "formula": "La₂₄C₁₅H₁₂O₆Cl₆₉F₉", "other_starts_relaxed_by_dft_lie_higher_by_eV": [0.01, 0.06, 0.07], "bonded_neighbours_Å": {"La22": "O108 2.37, O131 2.44, O117 2.65, O103 2.76, Cl57 2.95, Cl83 2.97, Cl75 3.01, Cl56 3.05, Cl65 3.07"}, "bonds_that_tie_it_to_the_surface_Å": {"La22": [2.95, 2.97, 3.01, 3.05, 3.07]}, "ligands'_bonds_to_metal_atoms_Å": ["tfac: O94–La14 2.36, O103–La14 2.51, O103–La22 2.76", "tfac: O108–La22 2.37, O117–La20 2.84, O117–La22 2.65", "tfac: O122–La20 2.25, O131–La22 2.44"], "rise_from_its_starting_place_Å": 0.32, "bader_charges_e": {"La22": 2.24, "O94": -1.21, "O103": -1.27, "O108": -1.23, "O117": -1.26, "O122": -1.26, "O131": -1.26, "sum over the ligands": -2.22}, "gap_eV": {"r²SCAN+rVV10": 3.12, "HSE06-D3(BJ)": 3.95}, "band_edges_from_the_vacuum_eV": {"r²SCAN+rVV10": {"highest_filled": -6.82, "lowest_empty": -3.71}, "HSE06-D3(BJ)": {"highest_filled": -7.27, "lowest_empty": -3.32}}, "dipole_e_Å": 0.38, "positions_Å": "La14 11.21 -3.31 16.31; La20 11.13 5.58 16.32; La22 11.21 1.04 16.52; Cl56 10.45 -1.06 14.45; Cl57 13.22 -1.12 16.46; Cl65 13.01 1.24 14.04; Cl75 10.46 3.27 14.64; Cl83 8.30 1.09 15.99; O94 12.11 -3.22 18.49; C95 11.45 -3.03 19.54; C96 12.12 -3.62 20.79; F97 13.33 -3.07 20.97; F98 11.41 -3.43 21.91; F99 12.29 -4.94 20.64; C100 10.25 -2.33 19.68; C101 9.74 -1.48 18.70; C102 8.54 -0.65 19.03; O103 10.25 -1.34 17.52; H104 9.78 -2.33 20.65; H105 7.73 -0.95 18.36; H106 8.73 0.40 18.82; H107 8.23 -0.77 20.06; O108 11.39 0.79 18.88; C109 11.12 1.43 19.93; C110 11.49 0.72 21.25; F111 12.01 1.57 22.14; F112 12.37 -0.26 21.05; F113 10.38 0.18 21.81; C114 10.49 2.65 20.05; C115 10.14 3.49 18.97; C116 9.52 4.81 19.32; O117 10.37 3.24 17.74; H118 10.29 3.02 21.04; H119 10.30 5.57 19.37; H120 9.04 4.78 20.29; H121 8.79 5.11 18.56; O122 12.65 5.06 17.90; C123 13.51 4.78 18.79; C124 13.78 5.94 19.77; F125 14.39 6.95 19.15; F126 14.53 5.57 20.82; F127 12.61 6.40 20.25; C128 14.16 3.59 18.98; C129 13.90 2.39 18.27; C130 14.55 1.17 18.85; O131 13.16 2.31 17.25; H132 14.86 3.53 19.80; H133 14.29 1.07 19.90; H134 15.64 1.30 18.81; H135 14.28 0.26 18.32"}, {"state": "Htfac", "formula": "C₅H₅O₂F₃", "bonded_neighbours_Å": {"H1": "O11 1.02"}, "bader_charges_e": {"H1": 0.65, "O11": -1.19}}, {"state": "HCl", "formula": "HCl", "bonded_neighbours_Å": {"H1": "Cl2 1.28"}, "bader_charges_e": {"H1": 0.29, "Cl2": -0.29}}, {"state": "the surface without its La atom and 3 Cl", "formula": "La₂₃Cl₆₉", "other_starts_relaxed_by_dft_lie_higher_by_eV": [0.01, 0.19, 0.56], "bonded_neighbours_Å": {"Cl55": "La13 2.77, La14 2.88", "Cl73": "La21 2.77, La20 2.88", "Cl63": "La17 2.80, La16 2.80", "Cl85": "La20 2.76, La16 2.98", "Cl81": "La14 2.76, La17 2.98", "La14": "Cl81 2.76, Cl54 2.85, Cl55 2.88, Cl59 2.89, Cl82 2.90, Cl56 2.90, Cl76 2.94", "La20": "Cl85 2.76, Cl61 2.85, Cl73 2.88, Cl84 2.89, Cl68 2.89, Cl70 2.90, Cl69 2.93", "La16": "9 Cl at 2.80 to 3.09"}, "gap_eV": {"r²SCAN+rVV10": 4.16, "HSE06-D3(BJ)": 5.48}, "dipole_e_Å": 0.16, "positions_Å": "La14 18.58 9.74 15.98; La16 22.20 16.32 14.21; La20 18.58 18.67 15.98; Cl55 17.50 12.23 15.02; Cl63 20.38 14.20 14.05; Cl73 17.50 16.18 15.02; Cl81 20.50 11.62 16.61; Cl85 20.50 16.79 16.61"}, {"state": "La(tfac)₃", "formula": "LaC₁₅H₁₂O₆F₉", "bonded_neighbours_Å": {"La1": "O39 2.40, O25 2.40, O11 2.41, O16 2.41, O2 2.41, O30 2.41"}, "bader_charges_e": {"La1": 2.31, "O2": -1.24, "O11": -1.26, "O16": -1.24, "O25": -1.26, "O30": -1.24, "O39": -1.26}, "homo_lumo_gap_eV": {"r²SCAN+rVV10": 3.47, "HSE06-D3(BJ)": 4.32}, "positions_Å": "La1 10.33 11.78 11.69; O2 8.96 13.53 12.62; C3 8.89 14.14 13.72; C4 7.82 15.24 13.74; F5 7.75 15.89 14.91; F6 8.05 16.14 12.78; F7 6.61 14.70 13.51; C8 9.66 13.94 14.86; C9 10.67 12.96 14.93; C10 11.46 12.80 16.20; O11 10.97 12.19 13.97; H12 9.47 14.55 15.73; H13 11.42 11.76 16.52; H14 12.51 13.02 15.99; H15 11.10 13.44 17.00; O16 10.05 12.48 9.40; C17 10.79 12.96 8.50; C18 10.06 13.18 7.16; F19 10.85 13.69 6.21; F20 9.03 14.01 7.33; F21 9.58 12.01 6.71; C22 12.14 13.28 8.59; C23 12.89 13.12 9.77; C24 14.34 13.49 9.78; O25 12.40 12.66 10.85; H26 12.63 13.68 7.71; H27 14.93 12.61 10.05; H28 14.50 14.23 10.57; H29 14.68 13.88 8.83; O30 11.23 9.55 11.77; C31 10.76 8.38 11.69; C32 11.83 7.28 11.78; F33 11.33 6.04 11.68; F34 12.48 7.37 12.95; F35 12.73 7.43 10.80; C36 9.43 8.00 11.53; C37 8.38 8.94 11.44; C38 6.97 8.46 11.25; O39 8.55 10.19 11.51; H40 9.20 6.95 11.47; H41 6.58 8.86 10.32; H42 6.35 8.86 12.05; H43 6.90 7.37 11.24"}, {"state": "LaCl₃", "formula": "LaCl₃", "bonded_neighbours_Å": {"La1": "Cl3 2.58, Cl4 2.58, Cl2 2.58"}, "bader_charges_e": {"La1": 2.07, "Cl4": -0.69}}]}, "run_times": ["r²SCAN+rVV10 relaxation in our DFT code, with the learned potential PET-MAD choosing the steps, 17 runs (92 to 135 atoms): 38 to 516 s each on 16 vCPUs (AMD EPYC, Intel Xeon).", "r²SCAN+rVV10 single point in our DFT code, with a search for lower electronic states, 17 runs (92 to 135 atoms): 76 to 537 s each on 16 vCPUs (AMD EPYC, AMD EPYC 9755, Intel Xeon, Intel Xeon Platinum 8259CL).", "search for low forms with the learned potential PET-MAD and D3(BJ), 9 runs (92 to 135 atoms): 737 to 3,469 s each on 16 vCPUs (AMD EPYC, Intel Xeon).", "search for low forms with the learned potential PET-MAD and D3(BJ) (96 atoms): 1,406 s on 32 vCPUs (AMD EPYC).", "rev-vdW-DF2 single point in our DFT code, with a search for lower electronic states, 5 runs (92 to 135 atoms): 58 to 148 s each on 16 vCPUs (AMD EPYC, Intel Xeon 6975P-C).", "RPBE single point in our DFT code, with a search for lower electronic states, 5 runs (92 to 135 atoms): 40 to 165 s each on 16 vCPUs (AMD EPYC, Intel Xeon 6975P-C).", "HSE06-D3(BJ) single point in our DFT code, with a search for lower electronic states, 3 runs (92 to 96 atoms): 18 to 22 s each on one H200.", "ωB97M-V single point in our DFT code, with a search for lower electronic states, 3 runs (96 to 135 atoms): 46 to 88 s each on one H100.", "HSE06-D3(BJ) single point in our DFT code, with a search for lower electronic states, 2 runs (122 to 135 atoms): 23 s each on one H100.", "search for a molecule's low forms with the learned potential OrbMol-v2, 4 runs (2 to 43 atoms): 9 to 318 s each on 8 vCPUs (AMD EPYC).", "r²SCAN+rVV10 relaxation of a molecule in our DFT code, with the learned potential OrbMol-v2 choosing the steps, 4 runs (2 to 43 atoms): 13 to 186 s each on 16 vCPUs (AMD EPYC).", "r²SCAN+rVV10 single point of a molecule in our DFT code, with a search for lower electronic states, 2 runs (15 to 43 atoms): 43 to 180 s each on 16 vCPUs (AMD EPYC, AMD EPYC 9755).", "rev-vdW-DF2 single point of a molecule in our DFT code, with a search for lower electronic states, 2 runs (15 to 43 atoms): 20 to 105 s each on 16 vCPUs (AMD EPYC, AMD EPYC 9755).", "RPBE single point of a molecule in our DFT code, with a search for lower electronic states, 2 runs (15 to 43 atoms): 10 to 66 s each on 16 vCPUs (AMD EPYC, AMD EPYC 9755).", "HSE06-D3(BJ) single point of a molecule in our DFT code, with a search for lower electronic states (15 atoms): 19 s on one H200.", "ωB97M-V single point of a molecule in our DFT code, with a search for lower electronic states (15 atoms): 22 s on one H200.", "r²SCAN+rVV10 single point of a molecule in our DFT code, with a search for lower electronic states, 2 runs (2 to 4 atoms): 37 to 38 s each on 8 vCPUs (AMD EPYC).", "rev-vdW-DF2 single point of a molecule in our DFT code, with a search for lower electronic states, 2 runs (2 to 4 atoms): 21 to 26 s each on 8 vCPUs (AMD EPYC).", "RPBE single point of a molecule in our DFT code, with a search for lower electronic states, 2 runs (2 to 4 atoms): 9 to 13 s each on 8 vCPUs (AMD EPYC).", "HSE06-D3(BJ) single point of a molecule in our DFT code, with a search for lower electronic states, 2 runs (2 to 4 atoms): 17 to 31 s each on 8 vCPUs (AMD EPYC).", "ωB97M-V single point of a molecule in our DFT code, with a search for lower electronic states, 2 runs (2 to 4 atoms): 60 to 78 s each on 8 vCPUs (AMD EPYC).", "ωB97M-V single point in our DFT code, with a search for lower electronic states, 2 runs (92 atoms): 45 to 48 s each on one H200.", "HSE06-D3(BJ) single point of a molecule in our DFT code, with a search for lower electronic states (43 atoms): 16 s on one H100.", "ωB97M-V single point of a molecule in our DFT code, with a search for lower electronic states (43 atoms): 64 s on one H100.", "r²SCAN+rVV10 single point of the bulk crystal in our DFT code, with a search for lower electronic states (8 atoms): 7 s on 16 vCPUs (AMD EPYC).", "rev-vdW-DF2 single point of the bulk crystal in our DFT code, with a search for lower electronic states (8 atoms): 5 s on 16 vCPUs (AMD EPYC).", "RPBE single point of the bulk crystal in our DFT code, with a search for lower electronic states (8 atoms): 5 s on 16 vCPUs (AMD EPYC).", "HSE06-D3(BJ) single point of the bulk crystal in our DFT code, with a search for lower electronic states (8 atoms): 97 s on 16 vCPUs (AMD EPYC).", "ωB97M-V single point of the bulk crystal in our DFT code, with a search for lower electronic states (8 atoms): 18 s on one H200."]}